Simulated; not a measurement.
{"formula": "YTa2Si2", "space_group": "I4/mmm", "property": "orbital make-up of the electronic states", "method": {"name": "r²SCAN, with Löwdin's projections of the states", "program": "our DFT code", "known_error": "In our tests on 61 crystals, our DFT code and VASP agreed within 0.05 eV on a centre and 1 point on a share nine times in ten, but another choice of orbitals often changes a share by 10 to 60% of itself, and typically moves a centre by 0.1 eV, or by 0.3 for an early metal's d and 0.7 for a metal's p."}, "notes": ["Our DFT code projects the states on free atoms' orbitals, made orthogonal by Löwdin's method, and our own script averages over energy, so counts and shares are approximate.", "A shell's centre is the mean energy of the middle 80% of its filled states, over all its element's atoms, and its marks are the means around their 10% and 90% points. Its count includes its share of the bonds, so a formally empty shell has one too.", "Energies are from the Fermi level, and states are counted down to −17 eV. A shell may have gaps between its marks, so its centre is a mean and needn't be a level. Weight in a distant band can pull a mark far out, and the centre too.", "Densities of states are of both spins, and are converged to about 5%, except beside narrow peaks and in dips. Those at the Fermi level are averaged over about 0.1 eV, so beside a steep edge they take in its tail.", "The rest of the states lies in shells that aren't named, such as most elements' outer s, or in no orbital, as between the atoms. Most metals' empty p shells aren't projected on, so their neighbours' counts and shares take in part of that weight.", "The d shell of Y is wide enough to take in part of the neighbours' states, so its weight in the filled states and at the Fermi level can be too high.", "These states are calculated without spin–orbit coupling, which would split Ta 5d."], "structure": {"cell": {"a": 4.012, "c": 11.608}, "sites": [["Y", "2a", 0, 0, 0], ["Ta", "4d", 0, 0.5, 0.25], ["Si", "4e", 0, 0, 0.3974]], "relaxed_in": "r²SCAN", "starting_structure": "a calculated one from the Open Quantum Materials Database"}, "values": {"filled_shells": {"Y 4d": {"electrons_per_atom": 2.1, "centre_eV": -2.71, "lower_mark_eV": -7.6, "upper_mark_eV": -0.7}, "Ta 5d": {"electrons_per_atom": 4.1, "centre_eV": -2.25, "lower_mark_eV": -5.4, "upper_mark_eV": -0.7}, "Si 3p": {"electrons_per_atom": 3.0, "centre_eV": -3.4, "lower_mark_eV": -6.2, "upper_mark_eV": -1.3}}, "states_at_the_fermi_level_per_eV_per_atom": 0.31, "mean_states_per_eV_per_atom_in_ranges_from_the_fermi_level": {"−1.5 to 0 eV": 0.61, "−0.3 to 0 eV": 0.25, "0 to 0.3 eV": 0.33, "0 to 1.5 eV": 0.41}, "shares_at_the_fermi_level_percent": {"Ta 5d": 52, "Y 4d": 32, "Si 3p": 8, "the rest": 8}, "states_at_the_fermi_level_per_eV_per_atom_of_its_element": {"Y 4d": 0.5, "Ta 5d": 0.41, "Si 3p": 0.06}}, "ground_state": {"method": "r²SCAN", "program": "our DFT code", "energy_above_hull_meV_per_atom": 56, "magnetic_order": "none"}, "notes_on_the_results": {"notes": ["Within 1.5 eV of the Fermi level the density of states, per eV and atom and averaged over about 0.1 eV, is highest (1.01) at −1.10 eV. Within 1.5 eV of the Fermi level it is lowest (0.23) at −0.20 eV."]}, "run_times": {"this_property": ["Our DFT code, r²SCAN single point with density of states (5 atoms, 9×9×9 k-mesh, 17×17×17 k-mesh for the density of states): 24 s on 4 vCPUs (AMD EPYC)."]}}